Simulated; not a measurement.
{"formula": "Ba2CaAlSn2", "space_group": "Ibam", "property": "relaxed structure and formation energy", "method": {"name": "r²SCAN", "program": "dft", "known_error": "On alloys and other crystals with few anions or none in our tests, it missed measured formation enthalpies by 0.05 eV per atom and volumes by 1.5% on average. Its competing phases and elements may have used any of our builds. Put on one zero, their energies agreed within 0.13 meV per atom in nine of ten, but about one magnetic run in fifty ended in another state."}, "notes": ["A learned potential took the relaxation's first steps, and DFT finished it. No distortion of lower symmetry was looked for, except any that an order of spins or orbitals brings, so the crystal may be unstable against one.", "The values with spin–orbit coupling rest on a further run, with no atom moved. All the others leave it out.", "The hull is built from a list of measured and predicted phases of these elements, in the same method. Most of those were relaxed by a learned potential and then loosely by DFT, which in a few left the potential's cell as it was.", "The states at the Fermi level are averaged over about 0.1 eV.", "The formation energy is relative to bcc Ba, fcc Ca, fcc Al and grey Sn.", "Our list of phases has no other structure of this formula, so none was compared.", "r²SCAN puts grey tin, the reference for Sn, about 0.1 eV per atom too far below white tin, the metal (against the real difference in Mehl et al., arXiv:2010.07168). So a metal's formation energy can be about 0.1 eV too high for each Sn atom, as our fit to measured intermetallics also finds, with a wide scatter. That changes its energy above the hull only where elemental Sn is a competing phase."], "structure": {"cell": {"a": 7.261, "b": 15.839, "c": 7.314}, "sites": [["Ba", "8j", 0.2301, 0.3309, 0], ["Ca", "4a", 0, 0, 0.25], ["Al", "4b", 0.5, 0, 0.25], ["Sn", "8j", 0.2269, 0.6022, 0]], "relaxed_in": "r²SCAN", "before_relaxation": {"source": "a calculated one from the Alexandria database", "space_group": "Ibam", "cell": {"a": 7.327, "b": 15.906, "c": 7.299}, "sites": [["Ba", "8j", 0.2272, 0.3311, 0], ["Ca", "4a", 0, 0, 0.25], ["Al", "4b", 0.5, 0, 0.25], ["Sn", "8j", 0.2266, 0.6027, 0]]}}, "values": {"formation_energy_eV_per_atom": -0.613, "energy_above_hull_meV_per_atom": 107, "cohesive_energy_eV_per_atom": 3.32, "band_gap_eV": 0.0, "states_at_fermi_level_per_eV_per_atom": 0.52, "unenhanced_sommerfeld_coefficient_mJ_per_K2_per_mol_of_atoms": 1.22, "density_g_per_cm3": 4.57, "volume_Å3_per_atom": 35.05, "magnetic_order": "none", "formation_energy_with_spin_orbit_eV_per_atom": -0.614, "band_gap_with_spin_orbit_eV": 0.0, "states_at_fermi_level_with_spin_orbit_per_eV_per_atom": 0.52, "dimensions_of_bonding": 3, "is_polar": false, "nearest_neighbours_Å": {"Al–Sn": 2.95, "Ca–Sn": 3.15, "Ba–Sn": 3.48}, "neighbours": {"Ba": "6 Sn at 3.48 to 4.30 Å, 2 Al at 3.65 Å, 2 Ca at 3.79 Å and 4 Ba (2 at 4.44 and 2 at 4.47 Å)", "Ca": "4 Sn at 3.15 Å, 2 Al at 3.63 Å, 2 Ca at 3.66 Å and 4 Ba at 3.79 Å", "Al": "4 Sn at 2.95 Å, 2 Ca at 3.63 Å, 4 Ba at 3.65 Å and 2 Al at 3.66 Å", "Sn": "2 Al at 2.95 Å, 2 Ca at 3.15 Å and 5 Ba at 3.48 to 4.08 Å [1 more Ba at 4.30 Å]"}, "lowest_mixture_of_other_formulas": [{"formula": "BaSn", "space_group": "Cmcm", "share_of_atoms": 0.5, "formation_energy_eV_per_atom": -0.846, "structure_is_from": "the Materials Project"}, {"formula": "CaAl2", "space_group": "Fd-3m", "share_of_atoms": 0.25, "formation_energy_eV_per_atom": -0.363, "structure_is_from": "the Materials Project"}, {"formula": "BaCaSn", "space_group": "Pnma", "share_of_atoms": 0.25, "formation_energy_eV_per_atom": -0.826, "structure_is_from": "the Materials Project"}], "energy_above_that_mixture_meV_per_atom": 107}, "notes_on_the_results": {"notes": ["No lower state came from starting with parallel or opposed spins."]}, "run_times": {"relaxation_and_ground_state": ["The learned potential PET-MAD, first guess at the structure, which DFT may not use (12 atoms): 11 s on 4 vCPUs (AMD EPYC).", "r²SCAN single point, 7 runs (12 atoms): from 18 s (75 k-points, light settings) to 80 s (75 k-points, spin-polarised, light settings) on 4 vCPUs (Intel Xeon), summing to 5.3 min.", "r²SCAN single point, 3 runs (spin-polarised, light settings): from 13 s (12 atoms, 75 k-points) to 41 s (24 atoms, 48 k-points) on 16 vCPUs (Intel Xeon), summing to 81 s.", "r²SCAN relaxation, 3 runs (12 atoms): from 14 s (96 k-points, 4 steps) to 20 s (200 k-points, 3 steps) on 16 vCPUs (Intel Xeon), summing to 50 s.", "r²SCAN single point with band energies (12 atoms, 120 k-points, bands at 115 k-points): 9 s on 16 vCPUs (AMD EPYC).", "r²SCAN single point with density of states (12 atoms, 48 k-points, 384-point k-mesh for the density of states): 7 s on 16 vCPUs (AMD EPYC).", "r²SCAN+SOC single point with density of states (12 atoms, 48 k-points, 384-point k-mesh for the density of states): 28 s on 16 vCPUs (AMD EPYC).", "Together these used 69 vCPU-minutes."]}}